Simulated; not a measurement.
{"formula": "CaLa2CoO6", "space_group": "P2_1/c", "property": "magnetic ordering temperature, exchange couplings and magnons", "method": {"name": "r²SCAN+U (U = 2.3 eV on Co) fit to collinear orders' energies, with a classical Monte Carlo", "program": "The DFT code and UppASD 6.0.2", "known_error": "On oxides and fluorides with a U it was mostly too low, and came within a quarter of the measured ordering temperature for 7 of 9 in our first test but only 1 of 11 in a second, where it gave 0.1 to 2 times the measured one, and it was far too high for a ferromagnetic iodide."}, "notes": ["These values belong to the calculated collinear order, which may well not be the real one, and another order would have others.", "The couplings are from the energies of collinear orders, with the relaxed crystal held. 17 runs were made, in cells of up to 40 atoms. The k-meshes have 16 to 36 points.", "The Curie–Weiss temperature is much rougher than an ordering temperature, and can have the wrong sign where couplings compete.", "A coupling's neighbours are the number of such pairs that an atom of its first site has, on average.", "With the same couplings, quantum spins S would have mean-field and Curie–Weiss temperatures (S + 1)/S times as large as these classical ones.", "With a U the couplings and magnons may still be too strong. Classical spins order too low, which can hide that in the temperature.", "The remaining notes are on the crystal's structure and ground state.", "In our tests on oxides, the gap in r²SCAN with a U missed measured ones by 0.5 eV on average, and was about as often too wide as too narrow.", "r²SCAN+U can choose the wrong magnetic order, or give one to a crystal that really has none."], "caution": "The crystal's structure or ground state is in some doubt; see the notes after the results.", "structure": {"cell": {"a": 5.622, "b": 5.716, "c": 9.727, "beta": 124.57}, "sites": [["Ca", "2a", 0, 0, 0], ["La", "4e", 0.2626, 0.0444, 0.7504], ["Co", "2d", 0.5, 0, 0.5], ["O", "4e", 0.1824, 0.0287, 0.2733], ["O", "4e", 0.2786, 0.6882, 0.0465], ["O", "4e", 0.3678, 0.2304, 0.0521]], "relaxed_in": "r²SCAN+U (U = 2.3 eV on Co)", "starting_structure": "a calculated one from the Open Quantum Materials Database"}, "values": {"curie_temperature_K": 1.1, "mean_field_temperature_K": 1.6, "curie_weiss_temperature_K": 1.6, "model_keeps_the_order": true, "magnon_bandwidth_meV": 1.5, "spin_wave_stiffness_meV_Å2": 2.8, "exchange_stiffness_pJ_per_m": 0.01, "mean_spins_with_what_they_induce_μB": {"Co": 1.0}, "chief_couplings": [{"pair": "Co–Co", "distance_Å": 5.62, "neighbours": 2, "J_meV": 0.03}, {"pair": "Co–Co", "distance_Å": 5.64, "neighbours": 4, "J_meV": 0.05}, {"pair": "Co–Co", "distance_Å": 5.69, "neighbours": 4, "J_meV": 0.02}, {"pair": "Co–Co", "distance_Å": 5.72, "neighbours": 2, "J_meV": 0.07}, {"pair": "Co–Co", "distance_Å": 8.01, "neighbours": 2, "J_meV": -0.03}, {"pair": "Co–Co", "distance_Å": 8.01, "neighbours": 2, "J_meV": -0.02}]}, "ground_state": {"method": "r²SCAN+U", "program": "dft", "energy_above_hull_meV_per_atom": 36, "magnetic_order": "ferromagnetic", "kind_of_order_is_decided_in_this_method": false}, "notes_on_the_results": {"notes": ["They are fitted to E = −Σ J e·e over pairs of unit vectors, so a positive J favours parallel spins. There are 6 couplings, out to 8.0 Å, which take in those of longer bonds. The fit has no separate term for one bond within that reach, at 8.02 Å, so its coupling is either missing or taken in by others. The fit misses the energies by 0.00 meV per spin, where those energies span 0.36 meV per spin.", "All of one atom's couplings add up to: Co +0.41 meV.", "In the model this order is stable against every small turn, so no spiral, canting or other order lies lower.", "The magnons are from linear spin-wave theory without anisotropy. Their stiffness is the geometric mean of three principal values that run from 1.2 to 5.1 meV Å².", "The remaining notes are on the crystal's structure and ground state.", "The magnetic order is undecided, since the lowest states are too close to rank with confidence.", "The gap depends on the order: in r²SCAN+U and on the same k-points, another state, with opposed spins and no net moment, has a gap that is 0.06 eV wider."]}, "run_times": {"this_property": ["r²SCAN+U single point, 16 runs (spin-polarised): from 13 s to 26 s (both of those: 40 atoms, 16 k-points) on 16 vCPUs (AMD EPYC), summing to 4.8 min.", "r²SCAN+U single point (20 atoms, 36 k-points, spin-polarised): 17 s on 4 vCPUs (AMD EPYC).", "UppASD, classical Heisenberg Monte Carlo temperature scan with the model's ground state and spin waves (2 spins and 16 couplings per cell, supercells of some thousands of spins): 23 s on 16 vCPUs (AMD EPYC).", "Together these used 84 vCPU-minutes."]}}